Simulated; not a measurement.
{"formula": "Fe6AlGe", "space_group": "P4/mmm", "property": "Bader charges", "method": {"name": "r²SCAN, with Bader's analysis of the density", "program": "our DFT code", "known_error": "In our tests on over 100 crystals, our DFT code's and VASP's mean charges of an element differed by 0.01 e in the median, and by about 0.3 e at most, in perchlorates, where our DFT code's match a calculation with all the electrons."}, "notes": ["Sites are numbered by element in the order of the structure's list, and are given only where an element's atoms differ by 0.05 e or more.", "A Bader charge is not an oxidation state: in a salt it's usually smaller, and in an alloy it also counts how the atoms share the space.", "Our own script averages the atoms' charges, and gives any maximum of the density on a bond between two like atoms of a non-metal or metalloid to those atoms.", "Electrons between the atoms, as in an electride, count as an atom's unless the density has a maximum there.", "The remaining notes are on the crystal's structure and ground state.", "r²SCAN puts the magnetic metals Cr, Fe and Co too low in energy beside many of their compounds, so one that has been made can seem unstable, most of all where that element is among its competing phases.", "r²SCAN can give a metal moments that are too large, or that the real one lacks, and can choose the wrong order."], "caution": "The crystal's structure or ground state is in some doubt; see the notes after the results.", "values": {"mean_charges_e": {"Fe": -0.19, "Al": 1.53, "Ge": -0.42}, "charges_of_unlike_sites_e": {"Fe1": 0.11, "Fe2": -0.17, "Fe3": -0.26}, "mean_basin_volumes_Å3": {"Fe": 12.5, "Al": 7.1, "Ge": 14.7}}, "structure": {"cell": {"a": 3.858, "c": 6.522}, "sites": [["Fe", "1a", 0, 0, 0], ["Fe", "1d", 0.5, 0.5, 0.5], ["Fe", "4i", 0, 0.5, 0.2494], ["Al", "1b", 0, 0, 0.5], ["Ge", "1c", 0.5, 0.5, 0]], "relaxed_in": "r²SCAN", "starting_structure": "a calculated one from the Open Quantum Materials Database"}, "ground_state": {"method": "r²SCAN", "program": "our DFT code", "energy_above_hull_meV_per_atom": 32, "magnetic_order": "ferromagnetic"}, "notes_on_the_results": {"notes": ["The remaining notes are on the crystal's structure and ground state.", "Another structure of this formula, one built by analogy with a form of Ni₆AlGe, in space group P4/mmm too but with its atoms arranged differently, lies 27 meV per atom below the crystal."]}, "run_times": {"this_property": ["Our DFT code, r²SCAN single point with Bader charges (8 atoms, 968 k-points, spin-polarised): 78 s on 4 vCPUs (AMD EPYC)."]}}